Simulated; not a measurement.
{"formula": "Cu11Mg4O15", "space_group": "Pm", "property": "band gap", "method": {"name": "HSE06, without phonons or spin–orbit coupling", "program": "dft", "known_error": "In our tests on nine magnetic oxides of copper, HSE06's gap was always wider than the measured one, by 1.4 eV on average."}, "notes": ["Whether the gap is direct is judged in the zone of the magnetic cell, which is twice as large as the crystal's primitive cell and folds its bands.", "Excitations within a partly filled d shell can absorb light far below this gap.", "The remaining notes are on the crystal's structure and ground state.", "r²SCAN can choose the wrong magnetic order, or give one to a crystal that really has none."], "caution": "The crystal's structure or ground state is in some doubt; see the notes after the results.", "values": {"band_gap_eV": 2.95, "gap_type": "indirect", "least_direct_gap_eV": 3.06, "sizes_of_the_largest_moments_within_atomic_spheres_μB": {"Cu": 0.75, "O": 0.13}}, "structure": {"cell": {"a": 9.413, "b": 3.981, "c": 16.007, "beta": 91.66}, "sites": [["Cu", "1a", 0, 0, 0], ["Cu", "1a", 0.0023, 0, 0.6039], ["Cu", "1a", 0.0082, 0, 0.2001], ["Cu", "1a", 0.0134, 0, 0.8001], ["Cu", "1a", 0.32, 0, 0.4082], ["Cu", "1a", 0.3266, 0, 0.0087], ["Cu", "1a", 0.33, 0, 0.6044], ["Cu", "1a", 0.3328, 0, 0.2077], ["Cu", "1a", 0.3382, 0, 0.8069], ["Cu", "1a", 0.6646, 0, 0.3627], ["Cu", "1a", 0.6706, 0, 0.9617], ["Cu", "1a", 0.994, 0, 0.4007], ["Cu", "1b", 0.4953, 0.5, 0.4744], ["Cu", "1b", 0.5017, 0.5, 0.0748], ["Cu", "1b", 0.5047, 0.5, 0.6724], ["Cu", "1b", 0.5064, 0.5, 0.2737], ["Cu", "1b", 0.5117, 0.5, 0.8732], ["Cu", "1b", 0.8233, 0.5, 0.4689], ["Cu", "1b", 0.8301, 0.5, 0.0691], ["Cu", "1b", 0.832, 0.5, 0.6699], ["Cu", "1b", 0.835, 0.5, 0.2685], ["Cu", "1b", 0.841, 0.5, 0.8686], ["Mg", "1a", 0.6612, 0, 0.5625], ["Mg", "1a", 0.6685, 0, 0.1624], ["Mg", "1a", 0.6749, 0, 0.7618], ["Mg", "1b", 0.1606, 0.5, 0.5136], ["Mg", "1b", 0.1641, 0.5, 0.3135], ["Mg", "1b", 0.1673, 0.5, 0.1131], ["Mg", "1b", 0.1705, 0.5, 0.9134], ["Mg", "1b", 0.1721, 0.5, 0.7129], ["O", "1a", 0.1591, 0, 0.333], ["O", "1a", 0.162, 0, 0.5332], ["O", "1a", 0.1662, 0, 0.9332], ["O", "1a", 0.1715, 0, 0.1323], ["O", "1a", 0.1767, 0, 0.7321], ["O", "1a", 0.4962, 0, 0.4708], ["O", "1a", 0.5019, 0, 0.0723], ["O", "1a", 0.5147, 0, 0.6627], ["O", "1a", 0.5227, 0, 0.2636], ["O", "1a", 0.5264, 0, 0.8631], ["O", "1a", 0.8109, 0, 0.4558], ["O", "1a", 0.8168, 0, 0.0547], ["O", "1a", 0.821, 0, 0.6577], ["O", "1a", 0.8308, 0, 0.2539], ["O", "1a", 0.8359, 0, 0.854], ["O", "1b", 0.0049, 0.5, 0.4139], ["O", "1b", 0.0112, 0.5, 0.0134], ["O", "1b", 0.013, 0.5, 0.6149], ["O", "1b", 0.0155, 0.5, 0.2119], ["O", "1b", 0.0216, 0.5, 0.8123], ["O", "1b", 0.3114, 0.5, 0.4177], ["O", "1b", 0.3183, 0.5, 0.0177], ["O", "1b", 0.3198, 0.5, 0.6166], ["O", "1b", 0.3209, 0.5, 0.22], ["O", "1b", 0.3272, 0.5, 0.8188], ["O", "1b", 0.6659, 0.5, 0.5418], ["O", "1b", 0.6723, 0.5, 0.142], ["O", "1b", 0.6727, 0.5, 0.742], ["O", "1b", 0.6756, 0.5, 0.342], ["O", "1b", 0.6806, 0.5, 0.9412]], "relaxed_in": "r²SCAN", "starting_structure": "a calculated one from the Materials Project"}, "ground_state": {"method": "r²SCAN", "program": "dft", "energy_above_hull_meV_per_atom": 51, "band_gap_eV": 0.58, "magnetic_order": "antiferromagnetic"}, "notes_on_the_results": {"notes": ["The remaining notes are on the crystal's structure and ground state.", "The crystal's relaxation began in space group Pmm2 with 60 atoms in the primitive cell, and didn't keep that symmetry."]}, "run_times": {"this_property": ["HSE06 single point with band energies (120 atoms, 4 k-points, bands at 3 k-points, spin-polarised): 9.2 min on 32 vCPUs (Intel Xeon)."]}}